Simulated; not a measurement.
{"material": "TiN(001) on Al₂O₃(0001) (corundum structure)", "family": "metal films on oxides and halides", "design": {"metal": "TiN(001)", "substrate": "Al2O3(0001)"}, "interface": "TiN(001) on Al₂O₃(0001) (corundum structure)", "metal_structure": "rock salt", "model": "A clean film on a clean face, at 0 K. It is strained to a common cell with at least six of its atoms to a layer, and never to a smaller one or a multiple of that, even where the two lattices match, so it usually meets the face at many different sites. The work of adhesion is the work to part them, or twice the metal's surface energy if that is less. The contact angle follows from it by the Young–Dupré equation.", "method": "r²SCAN+rVV10 with PAW at 450 eV, in the DFT code. The learned potential PET-MAD searched for the face's reconstruction and the film's placing, and DFT relaxed the lowest that it found, with the ceramic's lower half held and the film's outer layers rigid. There is no dipole correction. Each material's crystal and surface energy, and an insulator's band edges, were calculated once beforehand, and aren't among this design's timed runs.", "check_against_measurements": {"summary": "The work of adhesion was compared with published wetting, mostly read at second hand (Harding 1970, Ogino 1973, Li 1992, Gladkikh 2015, and others). Nearly all is of liquid drops, whose works were divided by 0.78, the median ratio of the liquids' measured tensions to the calculated surface energies. On 46 pairs, changes were 0.73 J/m² off, against 0.84 for predicting none, but changes of substrate alone were no better than predicting none, and Fe, Co and Ni on silica came out about 1 J/m² too low. So the least change is supported only for a change of metal. A single contact angle, fitted to all pairs, does better, at 0.60. Pairs that reacted in the laboratory were left out, though some are allowed here, such as Ti on MgO. The angle was not scored, and the height and the barrier are unchecked. Three pairs that were found later, on Y₂O₃ and BaTiO₃, were missed by 0.4 to 0.6 J/m², and leave those figures nearly as they are. Only 16 of the listed crystals were compared, so the rest are unchecked, as are films of Sb, Bi and compounds.", "properties": {"work of adhesion": {"bar": "missed, with an error in a change of 0.73 J/m² where at most 0.45 was allowed, and 73% of signs right where 80% were needed", "least_change_taken_as_resolved": "0.8 J/m²"}}, "failed": {"a work of adhesion's change between two substrates": "an error in a change of 0.68 J/m², against a bar of 0.45 and 0.60 for predicting no change"}}, "known_limit": "The work to part is the strained film's, while the metal's surface energy is the unstrained one. The contact angle, the cap on the work of adhesion and any interface energy therefore mix the two, and may be biased where the strain changes the film's area by over 5%, as it does in this cell. The size of that bias wasn't calculated.", "warnings": ["The film is perfectly ordered, and none of its elements is let gather at a face. Its contact angle is only formal."], "caution": "Some of these results are doubtful; see the notes after them.", "work_of_adhesion_J_per_m2": 1.1, "work_to_part_J_per_m2": 1.1, "work_to_part_before_sides_relax_J_per_m2": 1.96, "work_to_part_by_PET_MAD_J_per_m2": 0.62, "given_back_as_sides_relax_J_per_m2": {"film": 0.43, "ceramic": 0.42}, "contact_angle_degrees": 112, "metal_surface_energy_J_per_m2": 1.78, "ceramic_surface_energy_mean_of_both_faces_J_per_m2": 2.13, "first_layer_above_highest_ceramic_atom_angstrom": 2.18, "first_layer_to_nearest_ceramic_atom": {"N–Al": {"least_angstrom": 1.88, "mean_angstrom": 3.16, "film_atoms": 12, "film_atoms_near_the_least": 3, "near_means_within_angstrom": 0.35}, "N–O": {"least_angstrom": 2.62, "mean_angstrom": 2.93, "film_atoms": 12, "film_atoms_near_the_least": 9, "near_means_within_angstrom": 0.35}, "Ti–Al": {"least_angstrom": 2.76, "mean_angstrom": 3.1, "film_atoms": 12, "film_atoms_near_the_least": 7, "near_means_within_angstrom": 0.35}, "Ti–O": {"least_angstrom": 2.17, "mean_angstrom": 2.98, "film_atoms": 12, "film_atoms_near_the_least": 1, "near_means_within_angstrom": 0.35}}, "in_the_top_angstrom_of_a_cell_of_the_bare_face": "1 Al and 3 O", "area_angstrom2": 97.8, "film_principal_strains": [-0.026, -0.0627], "angle_as_laid_between_film_shortest_in_plane_bond_and_face_shortest_repeat_degrees": 0.0, "k_mesh": [3, 2, 1], "electron_barrier_with_HSE06_edges_eV": 3.03, "ceramic_HSE06_gap_on_its_mesh_eV": 8.16, "barrier_range_over_the_middle_atoms_eV": 1.01, "barrier_definition": "The bulk's HSE06 conduction edge, lined up on the electrostatic potential at the slab's middle atoms, less the slab's r²SCAN+rVV10 Fermi level. The range is the span of those atoms' line-ups. That span is between single sites of a thin, relaxed slab, and isn't the mean's error. In 173 test designs the innermost atoms alone moved the mean by at most about 0.25 eV.", "bulk_HSE06_and_r2SCAN_edges_seconds_on_16_CPUs": 27, "structure_relaxed_by_PET_MAD": {"cell_angstrom": [[0.0, 8.231, 0.0], [-11.88, 4.115, 0.0], [0.0, 0.0, 26.956]], "elements": ["Al", "Al", "Al", "Al", "Al", "O", "O", "O", "O", "O", "O", "O", "O", "O", "O", "O", "O", "O", "O", "O", "Al", "Al", "Al", "Al", "Al", "Al", "Al", "Al", "Al", "Al", "O", "O", "O", "O", "O", "O", "O", "O", "O", "O", "O", "O", "O", "O", "O", "Al", "Al", "Al", "Al", "Al", "Al", "Al", "Al", "Al", "Al", "O", "O", "O", "O", "O", "O", "O", "O", "O", "O", "O", "O", "O", "O", "O", "Al", "Al", "Al", "Al", "Al", "Al", "Al", "Al", "Al", "Al", "O", "O", "O", "O", "O", "O", "O", "O", "O", "O", "O", "O", "O", "O", "O", "Al", "Al", "Al", "Al", "Al", "Ti", "Ti", "Ti", "Ti", "Ti", "Ti", "Ti", "Ti", "Ti", "Ti", "Ti", "Ti", "N", "N", "N", "N", "N", "N", "N", "N", "N", "N", "N", "N", "Ti", "Ti", "Ti", "Ti", "Ti", "Ti", "Ti", "Ti", "Ti", "Ti", "Ti", "Ti", "N", "N", "N", "N", "N", "N", "N", "N", "N", "N", "N", "N", "Ti", "Ti", "Ti", "Ti", "Ti", "Ti", "Ti", "Ti", "Ti", "Ti", "Ti", "Ti", "N", "N", "N", "N", "N", "N", "N", "N", "N", "N", "N", "N", "Ti", "Ti", "Ti", "Ti", "Ti", "Ti", "Ti", "Ti", "Ti", "Ti", "Ti", "Ti", "N", "N", "N", "N", "N", "N", "N", "N", "N", "N", "N", "N"], "positions_angstrom": [[-7.13, 6.857, 5.5], [-9.506, 10.972, 5.5], [-0.002, 2.741, 5.5], [-2.378, 6.857, 5.5], [-4.754, 2.741, 5.5], [-3.252, 5.422, 5.658], [-5.628, 9.538, 5.658], [-8.004, 5.422, 5.658], [-10.38, 9.538, 5.658], [-0.876, 1.307, 5.658], [-5.45, 6.817, 5.659], [-7.826, 10.933, 5.659], [-10.203, 6.817, 5.659], [-0.698, 6.817, 5.659], [-3.074, 2.702, 5.659], [-5.559, 4.216, 5.658], [-7.935, 8.332, 5.658], [-10.311, 4.216, 5.658], [-0.807, 4.216, 5.658], [-3.183, 8.332, 5.658], [-7.13, 4.114, 6.536], [-9.506, 8.229, 6.536], [-0.002, 8.229, 6.536], [-2.378, 4.114, 6.536], [-4.754, 8.229, 6.536], [-4.754, 5.486, 6.803], [-7.13, 9.601, 6.803], [-9.506, 5.486, 6.803], [-0.002, 5.486, 6.803], [-2.378, 1.37, 6.803], [-3.855, 4.111, 7.804], [-6.231, 8.226, 7.804], [-8.607, 4.111, 7.804], [-10.983, 8.226, 7.804], [-1.479, 8.226, 7.804], [-8.763, 6.952, 7.804], [-11.139, 11.067, 7.804], [-1.635, 2.836, 7.804], [-4.011, 6.952, 7.804], [-6.387, 2.836, 7.804], [-6.394, 5.396, 7.804], [-8.77, 9.512, 7.804], [-11.146, 5.396, 7.804], [-1.641, 5.396, 7.804], [-4.017, 9.512, 7.804], [-7.128, 6.859, 8.661], [-9.504, 10.974, 8.661], [0.0, 2.744, 8.661], [-2.376, 6.859, 8.661], [-4.752, 2.744, 8.661], [-7.138, 4.128, 9.15], [-9.504, 8.227, 9.022], [-0.015, -0.002, 9.16], [-2.373, 4.11, 9.028], [-4.74, 8.232, 9.169], [-5.69, 6.89, 9.993], [-8.042, 10.956, 9.989], [-10.354, 6.918, 10.03], [-0.912, 6.853, 9.99], [-3.211, 2.803, 10.072], [-7.968, 8.209, 10.125], [-10.245, 3.985, 9.954], [-0.794, 4.031, 10.012], [-3.099, 8.128, 10.021], [-5.5, 4.003, 9.976], [-7.879, 5.623, 9.956], [-10.19, 9.591, 10.097], [-0.72, 1.481, 9.992], [-3.102, 5.494, 10.036], [-5.473, 9.716, 10.01], [-4.809, 5.479, 11.015], [-7.075, 9.657, 11.0], [-9.502, 5.477, 10.991], [-0.027, 5.499, 11.06], [-2.357, 1.346, 11.074], [-7.089, 6.874, 11.317], [-9.526, 11.014, 11.25], [-0.017, 2.715, 11.317], [-2.359, 6.867, 11.298], [-4.812, 2.752, 11.317], [-6.298, 5.516, 12.115], [-8.606, 9.676, 12.236], [-11.042, 5.506, 12.136], [-1.525, 5.497, 12.102], [-3.9, 1.457, 12.197], [-4.088, 4.167, 12.103], [-6.324, 8.295, 12.217], [-8.851, 4.175, 12.065], [-11.135, 8.262, 12.096], [-1.663, 8.242, 12.26], [-3.956, 6.735, 12.121], [-6.419, 2.698, 12.193], [-8.698, 6.782, 12.128], [-11.089, 10.879, 12.13], [-1.598, 2.676, 12.134], [-7.242, 4.189, 12.649], [-9.481, 8.243, 11.608], [0.034, 8.202, 12.725], [-2.435, 4.105, 11.628], [-4.616, 8.203, 12.719], [-9.797, 16.274, 15.162], [-7.823, 14.251, 15.128], [-5.836, 12.142, 15.194], [-15.752, 18.314, 15.072], [-13.762, 16.284, 15.141], [-11.772, 14.27, 15.127], [-9.729, 12.161, 15.065], [-7.829, 18.211, 14.171], [-5.908, 16.283, 15.212], [-15.758, 14.254, 15.086], [-13.791, 20.409, 15.025], [-11.756, 18.303, 15.072], [-7.83, 16.29, 14.927], [-5.849, 14.221, 15.016], [-15.768, 16.278, 14.965], [-13.75, 18.346, 14.968], [-11.777, 16.284, 14.964], [-9.791, 14.224, 15.003], [-7.744, 12.182, 14.478], [-5.957, 10.099, 15.009], [-15.82, 20.418, 14.679], [-13.777, 14.233, 14.993], [-11.744, 12.184, 14.675], [-9.671, 18.335, 14.96], [-9.768, 18.35, 17.141], [-7.828, 16.301, 17.216], [-5.846, 14.223, 17.184], [-15.74, 20.403, 17.124], [-13.755, 18.36, 17.153], [-11.78, 16.294, 17.193], [-9.795, 14.209, 17.181], [-7.827, 12.147, 17.336], [-5.872, 10.103, 17.169], [-15.744, 16.278, 17.196], [-13.77, 14.209, 17.168], [-11.777, 12.163, 17.115], [-9.8, 16.284, 17.186], [-7.821, 14.218, 17.177], [-5.855, 12.16, 17.194], [-15.739, 18.342, 17.148], [-13.762, 16.285, 17.173], [-11.781, 14.224, 17.17], [-9.786, 12.161, 17.126], [-7.821, 18.345, 17.242], [-5.843, 16.281, 17.213], [-15.753, 14.222, 17.155], [-13.757, 20.4, 17.131], [-11.767, 18.346, 17.135], [-9.8, 16.285, 19.344], [-7.82, 14.228, 19.344], [-5.84, 12.17, 19.344], [-15.74, 18.343, 19.344], [-13.76, 16.285, 19.344], [-11.78, 14.228, 19.344], [-9.8, 12.17, 19.344], [-7.82, 18.343, 19.344], [-5.84, 16.285, 19.344], [-15.74, 14.228, 19.344], [-13.76, 20.401, 19.344], [-11.78, 18.343, 19.344], [-7.82, 16.285, 19.344], [-5.84, 14.228, 19.344], [-15.74, 16.285, 19.344], [-13.76, 18.343, 19.344], [-11.78, 16.285, 19.344], [-9.8, 14.228, 19.344], [-7.82, 12.17, 19.344], [-5.84, 10.112, 19.344], [-15.74, 20.401, 19.344], [-13.76, 14.228, 19.344], [-11.78, 12.17, 19.344], [-9.8, 18.343, 19.344], [-9.8, 18.343, 21.456], [-7.82, 16.285, 21.456], [-5.84, 14.228, 21.456], [-15.74, 20.401, 21.456], [-13.76, 18.343, 21.456], [-11.78, 16.285, 21.456], [-9.8, 14.228, 21.456], [-7.82, 12.17, 21.456], [-5.84, 10.112, 21.456], [-15.74, 16.285, 21.456], [-13.76, 14.228, 21.456], [-11.78, 12.17, 21.456], [-9.8, 16.285, 21.456], [-7.82, 14.228, 21.456], [-5.84, 12.17, 21.456], [-15.74, 18.343, 21.456], [-13.76, 16.285, 21.456], [-11.78, 14.228, 21.456], [-9.8, 12.17, 21.456], [-7.82, 18.343, 21.456], [-5.84, 16.285, 21.456], [-15.74, 14.228, 21.456], [-13.76, 20.401, 21.456], [-11.78, 18.343, 21.456]]}, "structure_relaxed_by_DFT": {"cell_angstrom": [[0.0, 8.231, 0.0], [-11.88, 4.115, 0.0], [0.0, 0.0, 26.956]], "elements": ["Al", "Al", "Al", "Al", "Al", "O", "O", "O", "O", "O", "O", "O", "O", "O", "O", "O", "O", "O", "O", "O", "Al", "Al", "Al", "Al", "Al", "Al", "Al", "Al", "Al", "Al", "O", "O", "O", "O", "O", "O", "O", "O", "O", "O", "O", "O", "O", "O", "O", "Al", "Al", "Al", "Al", "Al", "Al", "Al", "Al", "Al", "Al", "O", "O", "O", "O", "O", "O", "O", "O", "O", "O", "O", "O", "O", "O", "O", "Al", "Al", "Al", "Al", "Al", "Al", "Al", "Al", "Al", "Al", "O", "O", "O", "O", "O", "O", "O", "O", "O", "O", "O", "O", "O", "O", "O", "Al", "Al", "Al", "Al", "Al", "Ti", "Ti", "Ti", "Ti", "Ti", "Ti", "Ti", "Ti", "Ti", "Ti", "Ti", "Ti", "N", "N", "N", "N", "N", "N", "N", "N", "N", "N", "N", "N", "Ti", "Ti", "Ti", "Ti", "Ti", "Ti", "Ti", "Ti", "Ti", "Ti", "Ti", "Ti", "N", "N", "N", "N", "N", "N", "N", "N", "N", "N", "N", "N", "Ti", "Ti", "Ti", "Ti", "Ti", "Ti", "Ti", "Ti", "Ti", "Ti", "Ti", "Ti", "N", "N", "N", "N", "N", "N", "N", "N", "N", "N", "N", "N", "Ti", "Ti", "Ti", "Ti", "Ti", "Ti", "Ti", "Ti", "Ti", "Ti", "Ti", "Ti", "N", "N", "N", "N", "N", "N", "N", "N", "N", "N", "N", "N"], "positions_angstrom": [[-7.13, 6.857, 5.5], [-9.506, 10.972, 5.5], [-0.002, 2.741, 5.5], [-2.378, 6.857, 5.5], [-4.754, 2.741, 5.5], [-3.252, 5.422, 5.658], [-5.628, 9.538, 5.658], [-8.004, 5.422, 5.658], [-10.38, 9.538, 5.658], [-0.876, 1.307, 5.658], [-5.45, 6.817, 5.659], [-7.826, 10.933, 5.659], [-10.203, 6.817, 5.659], [-0.698, 6.817, 5.659], [-3.074, 2.702, 5.659], [-5.559, 4.216, 5.658], [-7.935, 8.332, 5.658], [-10.311, 4.216, 5.658], [-0.807, 4.216, 5.658], [-3.183, 8.332, 5.658], [-7.13, 4.114, 6.536], [-9.506, 8.229, 6.536], [-0.002, 8.229, 6.536], [-2.378, 4.114, 6.536], [-4.754, 8.229, 6.536], [-4.754, 5.486, 6.803], [-7.13, 9.601, 6.803], [-9.506, 5.486, 6.803], [-0.002, 5.486, 6.803], [-2.378, 1.37, 6.803], [-3.855, 4.111, 7.804], [-6.231, 8.226, 7.804], [-8.607, 4.111, 7.804], [-10.983, 8.226, 7.804], [-1.479, 8.226, 7.804], [-8.763, 6.952, 7.804], [-11.139, 11.067, 7.804], [-1.635, 2.836, 7.804], [-4.011, 6.952, 7.804], [-6.387, 2.836, 7.804], [-6.394, 5.396, 7.804], [-8.77, 9.512, 7.804], [-11.146, 5.396, 7.804], [-1.641, 5.396, 7.804], [-4.017, 9.512, 7.804], [-7.128, 6.859, 8.661], [-9.504, 10.974, 8.661], [0.0, 2.744, 8.661], [-2.376, 6.859, 8.661], [-4.752, 2.744, 8.661], [-7.137, 4.124, 9.151], [-9.502, 8.228, 9.03], [-0.014, -0.001, 9.158], [-2.374, 4.112, 9.026], [-4.74, 8.232, 9.171], [-5.689, 6.882, 9.977], [-8.042, 10.952, 9.973], [-10.365, 6.908, 10.011], [-0.912, 6.853, 9.979], [-3.21, 2.799, 10.049], [-7.964, 8.2, 10.114], [-10.246, 3.988, 9.938], [-0.793, 4.031, 10.004], [-3.093, 8.127, 10.006], [-5.491, 4.006, 9.957], [-7.879, 5.621, 9.945], [-10.197, 9.604, 10.069], [-0.725, 1.481, 9.98], [-3.097, 5.504, 10.016], [-5.47, 9.716, 9.991], [-4.805, 5.477, 11.006], [-7.066, 9.646, 11.009], [-9.505, 5.475, 10.979], [-0.018, 5.501, 11.042], [-2.355, 1.344, 11.066], [-7.08, 6.868, 11.32], [-9.523, 11.006, 11.244], [-0.006, 2.712, 11.314], [-2.358, 6.866, 11.295], [-4.801, 2.75, 11.305], [-6.293, 5.501, 12.1], [-8.596, 9.684, 12.22], [-11.041, 5.499, 12.118], [-1.514, 5.498, 12.091], [-3.889, 1.454, 12.166], [-4.072, 4.166, 12.085], [-6.309, 8.285, 12.19], [-8.857, 4.175, 12.036], [-11.125, 8.263, 12.085], [-1.667, 8.243, 12.251], [-3.955, 6.732, 12.099], [-6.398, 2.7, 12.15], [-8.691, 6.769, 12.122], [-11.09, 10.878, 12.11], [-1.588, 2.672, 12.12], [-7.247, 4.167, 12.608], [-9.46, 8.243, 11.654], [0.034, 8.198, 12.719], [-2.419, 4.103, 11.632], [-4.605, 8.204, 12.712], [-9.827, 16.297, 15.074], [-7.857, 14.266, 15.053], [-5.87, 12.16, 15.134], [-15.784, 18.329, 14.986], [-13.799, 16.302, 15.049], [-11.8, 14.294, 15.034], [-9.72, 12.19, 14.984], [-7.856, 18.252, 14.234], [-5.955, 16.298, 15.12], [-15.776, 14.277, 14.997], [-13.837, 20.434, 14.904], [-11.8, 18.328, 14.976], [-7.871, 16.307, 14.894], [-5.88, 14.238, 14.987], [-15.795, 16.298, 14.932], [-13.783, 18.364, 14.901], [-11.81, 16.308, 14.955], [-9.825, 14.248, 14.954], [-7.752, 12.186, 14.407], [-5.976, 10.12, 14.984], [-15.865, 20.441, 14.599], [-13.802, 14.253, 14.928], [-11.765, 12.198, 14.617], [-9.718, 18.363, 14.921], [-9.798, 18.385, 17.052], [-7.862, 16.336, 17.122], [-5.872, 14.255, 17.114], [-15.765, 20.427, 16.965], [-13.785, 18.395, 17.062], [-11.809, 16.323, 17.105], [-9.826, 14.224, 17.095], [-7.856, 12.172, 17.258], [-5.899, 10.121, 17.091], [-15.772, 16.299, 17.098], [-13.797, 14.217, 17.081], [-11.801, 12.181, 16.944], [-9.836, 16.303, 17.12], [-7.85, 14.252, 17.122], [-5.881, 12.189, 17.144], [-15.767, 18.363, 17.093], [-13.79, 16.308, 17.11], [-11.812, 14.249, 17.104], [-9.824, 12.187, 17.072], [-7.852, 18.369, 17.195], [-5.868, 16.302, 17.145], [-15.782, 14.244, 17.092], [-13.781, 20.421, 17.065], [-11.798, 18.37, 17.07], [-9.829, 16.307, 19.288], [-7.849, 14.249, 19.288], [-5.869, 12.191, 19.288], [-15.769, 18.364, 19.288], [-13.789, 16.307, 19.288], [-11.809, 14.249, 19.288], [-9.829, 12.191, 19.288], [-7.849, 18.364, 19.288], [-5.869, 16.307, 19.288], [-15.769, 14.249, 19.288], [-13.789, 20.422, 19.288], [-11.809, 18.364, 19.288], [-7.849, 16.307, 19.288], [-5.869, 14.249, 19.288], [-15.769, 16.307, 19.288], [-13.789, 18.364, 19.288], [-11.809, 16.307, 19.288], [-9.829, 14.249, 19.288], [-7.849, 12.191, 19.288], [-5.869, 10.134, 19.288], [-15.769, 20.422, 19.288], [-13.789, 14.249, 19.288], [-11.809, 12.191, 19.288], [-9.829, 18.364, 19.288], [-9.829, 18.364, 21.4], [-7.849, 16.307, 21.4], [-5.869, 14.249, 21.4], [-15.769, 20.422, 21.4], [-13.789, 18.364, 21.4], [-11.809, 16.307, 21.4], [-9.829, 14.249, 21.4], [-7.849, 12.191, 21.4], [-5.869, 10.134, 21.4], [-15.769, 16.307, 21.4], [-13.789, 14.249, 21.4], [-11.809, 12.191, 21.4], [-9.829, 16.307, 21.4], [-7.849, 14.249, 21.4], [-5.869, 12.191, 21.4], [-15.769, 18.364, 21.4], [-13.789, 16.307, 21.4], [-11.809, 14.249, 21.4], [-9.829, 12.191, 21.4], [-7.849, 18.364, 21.4], [-5.869, 16.307, 21.4], [-15.769, 14.249, 21.4], [-13.789, 20.422, 21.4], [-11.809, 18.364, 21.4]]}, "notes_on_the_results": {"warnings": ["The first layer has been pulled out of shape. For 1 of its 12 Ti and 1 of its 12 N, the nearest atom of the film's other layers is 2.85 to 2.96 Å away, against 2.11 Å as it was laid. Parting the film just behind that layer wasn't calculated.", "The ceramic's top, from which the height is taken, is at its highest Al, and 0.44 Å above the bare face's. Of the atoms in its outer 1 Å, 3 of 9 Al have risen by 0.33 to 0.44 Å, 1 of 15 O has risen by 0.12 Å and 2 of 9 Al have sunk by 0.63 to 0.65 Å. The rest have kept their heights within 0.1 Å."]}, "run_times": ["search of a film's placings with PET-MAD (196 atoms): 114 s on 16 vCPUs (Intel Xeon).", "r²SCAN+rVV10 relaxation of a slab, 5 runs (96 to 196 atoms): 57 to 608 s each on 16 vCPUs (AMD EPYC, Intel Xeon).", "r²SCAN+rVV10 levels of a slab (196 atoms): 338 s on 16 vCPUs (AMD EPYC)."]}